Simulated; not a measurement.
{"formula": "SrRuIr2Ga4", "space_group": "R-3m", "property": "Bader charges", "method": {"name": "r²SCAN, with Bader's analysis of the density", "program": "our DFT code", "known_error": "In our tests on over 100 crystals, our DFT code's and VASP's mean charges of an element differed by 0.01 e in the median, and by about 0.3 e at most, in perchlorates, where our DFT code's match a calculation with all the electrons."}, "notes": ["Sites are numbered by element in the order of the structure's list, and are given only where an element's atoms differ by 0.05 e or more.", "A Bader charge is not an oxidation state: in a salt it's usually smaller, and in an alloy it also counts how the atoms share the space.", "Our own script averages the atoms' charges, and gives any maximum of the density on a bond between two like atoms of a non-metal or metalloid to those atoms.", "Electrons between the atoms, as in an electride, count as an atom's unless the density has a maximum there.", "The values leave out spin–orbit coupling."], "structure": {"cell": {"a": 4.212, "c": 27.597}, "sites": [["Sr", "3a", 0, 0, 0], ["Ru", "3b", 0, 0, 0.5], ["Ir", "6c", 0, 0, 0.2333], ["Ga", "6c", 0, 0, 0.1345], ["Ga", "6c", 0, 0, 0.4088]], "relaxed_in": "r²SCAN", "starting_structure": "a calculated one from the Alexandria database"}, "values": {"mean_charges_e": {"Sr": 1.4, "Ru": -0.45, "Ir": -1.3, "Ga": 0.41}, "charges_of_unlike_sites_e": {"Ga1": 0.66, "Ga2": 0.17}, "mean_basin_volumes_Å3": {"Sr": 19.6, "Ru": 15.6, "Ir": 24.2, "Ga": 14.5}}, "ground_state": {"method": "r²SCAN", "program": "our DFT code", "energy_above_hull_meV_per_atom": 68, "magnetic_order": "none"}, "run_times": {"this_property": ["Our DFT code, r²SCAN single point with Bader charges (8 atoms, 722 k-points): 27 s on 4 vCPUs (AMD EPYC)."]}}